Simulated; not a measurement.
{"material": "amorphous Sb₃₂Te₆₈", "family": "infrared chalcogenide glasses", "design": {"base": "Te", "second": "Sb", "second_percent": 32, "third": null, "third_percent": 0, "fourth": null, "fourth_percent": 0}, "nominal_atomic_percent": {"Sb": 32.0, "Te": 68.0}, "method": "One cell of this glass, which learned potentials quenched from the melt and DFT then relaxed. One cell's values scatter about the glass's. The melts were cooled under a load, which was chosen to bring six trial glasses near their measured densities. So fast a quench leaves more disorder than a real glass has, and the composition may really crystallise or unmix. The cells were relaxed in r²SCAN+rVV10 at one k-point, without spin, first by VASP and then more tightly by our DFT code, which moved this cell's atoms by up to 1.21 Å. The density, the neighbours, the spectrum and HSE06's levels are our DFT code's, of the cells as it left them. The moduli, the formation energy and any dielectric constant are VASP's, of the cells as VASP had left them. A cell counts as relaxed if no force is over 0.15 eV/Å. A learned potential proposes how the ions follow a strain or a field, and directions in which it slides are pinned. That can leave one cell's modulus a fifth too high. The moduli are Voigt's averages, an upper bound. Neighbours are counted within 0.4 Å of the sum of their covalent radii but not across four-membered rings, and their means are over the atoms. The mean bond length averages each kind of bond's median. The formation energy is from the elements' crystals and molecules, whose runs had their own cutoff and k-meshes, with no correction. The electrons' responses are plain r²SCAN's. The spectrum is our DFT code's, of independent electrons on a 2×2×2 mesh, with the empty bands raised by HSE06's shift. Tauc's line is fitted where α is 100,000 to 400,000 per cm. The index is at 1550 nm, from that spectrum alone. The index leaves out the defects' absorption, below the Tauc gap or under 0.25 eV in r²SCAN. From that cut up to the foot of the range of Tauc's fit, or to 0.2 eV above the cut if that is higher, ε₂ is capped by a curve of Tauc's form, (1 − cut/E)², which is scaled to meet the spectrum there, so that ε₂ falls to zero with no step. That shape is a choice. The cut, and the share of ε₂ that the cap keeps, are the whole glass's. A nearly gapless cell's index can be a fifth from the others'. The gap between a cell's HSE06 levels is left out where its gap at Γ in r²SCAN+rVV10 is under 0.25 eV, as such a cell may have a lower state with spin.", "check_against_measurements": {"summary": "Against measurements on chalcogenide films and glasses, this method's mean error, and its root-mean-square error in a change, were: density 3% low and 4% (32 cases, and 1 with no value); Young's modulus 14% low and 20% (32 cases); index 7% high and 11% (18 cases); dielectric constant κ 4% high and 24% (8 cases, and 2 with no value); Tauc gap 22% low and 29% (27 cases). Over amorphous materials of all sorts, they were 1% high and 2% for 50 bond lengths, and 1% high and 13% for 53 coordination numbers. Between like materials the Tauc gap did no better than predicting no change. There were too few cases to judge dielectric constant κ. No formation energy or thermal conductivity was compared. The check didn't have the cap on the spectrum, or our DFT code's relaxation, spectra and levels, so the errors with those are untested.", "properties": {"density": {"bar": "met", "least_change_taken_as_resolved": "10%"}, "Young's modulus": {"bar": "missed, with an error in a change of 20%, against a bar of 13% and 44% for predicting no change", "least_change_taken_as_resolved": "22%"}, "refractive index": {"bar": "missed, with an error in a change of 11%, against a bar of 3.5% and 22% for predicting no change", "least_change_taken_as_resolved": "13%"}, "mean bond length": {"bar": "missed, with an error in a change of 2.7% among films, against a bar of 2% and 22% for predicting no change", "least_change_taken_as_resolved": "4%"}, "mean coordination number": {"bar": "missed, with an error in a change of 13% (15% among films), against a bar of 10% and 69% for predicting no change", "least_change_taken_as_resolved": "17%"}}, "failed": {"Tauc gap, between like materials": "an error in a change of 29%, against a bar of 9% and 24% for predicting no change"}}, "atoms_in_the_cell": {"Sb": 32, "Te": 68}, "density_g_per_cm3": 5.905, "youngs_modulus_gpa": null, "mean_coordination": 2.48, "mean_bond_length_angstrom": 2.866, "formation_energy_ev_per_atom": 0.019, "refractive_index": 4.866, "tauc_gap_ev": 0.759, "bulk_modulus_gpa": null, "shear_modulus_gpa": null, "hse06_gap_between_levels_at_gamma_ev": null, "failures": ["It gave no response to a field. As VASP had left it, its gap in r²SCAN is under 0.25 eV, which is too narrow for a finite field."], "structure_from_the_learned_potential": {"cubic_cell_side_angstrom": 15.01, "positions_angstrom": {"Sb": [[9.464, 14.5, 8.445], [2.309, 14.872, 2.819], [12.729, 8.082, 5.049], [4.451, 11.202, 2.932], [5.543, 0.144, 11.752], [14.583, 12.105, 9.825], [11.026, 10.43, 4.263], [13.289, 13.377, 6.756], [8.546, 6.629, 7.289], [11.993, 4.063, 12.661], [10.01, 7.76, 0.86], [12.238, 4.453, 2.023], [7.644, 7.738, 12.662], [9.358, 12.417, 0.83], [6.088, 3.573, 9.034], [5.395, 14.136, 7.956], [2.447, 12.089, 12.636], [0.586, 11.44, 1.588], [6.293, 12.972, 13.524], [11.455, 14.878, 3.319], [14.569, 2.133, 6.634], [13.643, 8.743, 11.144], [1.56, 8.539, 6.992], [6.113, 6.687, 2.913], [7.53, 10.636, 7.215], [6.435, 0.173, 4.038], [2.925, 7.735, 12.88], [7.882, 3.846, 12.582], [12.608, 5.39, 8.29], [0.692, 0.496, 12.001], [9.904, 14.959, 13.078], [2.809, 3.384, 4.407]], "Te": [[7.316, 9.367, 1.792], [0.4, 14.071, 0.655], [6.155, 2.688, 2.221], [7.733, 5.804, 14.741], [5.765, 4.226, 4.801], [0.09, 2.045, 3.771], [13.735, 12.396, 12.484], [1.993, 13.682, 10.18], [11.638, 13.958, 10.326], [14.872, 5.236, 2.805], [8.536, 8.964, 4.845], [5.403, 5.721, 7.306], [0.657, 7.075, 14.362], [3.559, 2.054, 8.962], [3.579, 6.45, 1.684], [14.318, 10.049, 6.452], [1.896, 3.88, 7.458], [1.083, 9.7, 10.139], [5.045, 8.311, 4.955], [5.075, 9.511, 8.349], [2.369, 6.233, 10.518], [5.764, 12.682, 5.494], [4.91, 13.821, 1.825], [10.459, 11.869, 7.139], [11.962, 4.231, 5.679], [3.014, 10.49, 0.456], [14.394, 9.519, 13.778], [10.548, 6.358, 3.375], [14.486, 8.03, 2.666], [10.155, 6.256, 11.23], [11.322, 11.128, 9.672], [10.047, 2.811, 14.27], [10.277, 8.795, 12.921], [2.326, 2.822, 11.68], [1.084, 3.598, 14.222], [9.259, 3.414, 5.687], [3.348, 2.492, 1.634], [8.329, 1.101, 10.853], [7.166, 1.114, 6.983], [9.236, 13.236, 3.869], [14.696, 5.84, 6.388], [0.869, 14.671, 6.914], [13.672, 2.259, 14.325], [6.154, 9.607, 14.278], [8.076, 8.642, 9.235], [13.314, 12.728, 3.991], [3.804, 0.842, 5.267], [8.9, 12.146, 12.765], [11.295, 7.83, 7.765], [8.006, 14.977, 0.248], [1.926, 12.063, 4.056], [7.402, 12.713, 9.462], [9.232, 4.453, 9.011], [11.659, 2.034, 10.315], [2.965, 11.035, 7.255], [9.23, 2.394, 3.116], [4.909, 11.274, 11.526], [5.472, 5.585, 10.98], [3.219, 14.614, 13.674], [11.743, 0.664, 6.354], [12.309, 6.218, 14.822], [14.396, 2.329, 10.048], [14.459, 6.076, 10.916], [4.172, 5.497, 14.105], [2.224, 8.164, 4.189], [11.579, 10.094, 1.496], [5.801, 2.219, 13.655], [11.792, 13.806, 0.447]]}}, "structure_relaxed_by_dft": {"cubic_cell_side_angstrom": 15.235, "positions_angstrom": {"Sb": [[9.158, 14.969, 8.782], [2.044, 15.147, 2.898], [13.195, 8.26, 4.983], [4.472, 11.305, 2.926], [5.862, 0.442, 11.874], [0.867, 12.2, 9.26], [11.099, 10.844, 4.004], [13.433, 13.027, 6.689], [8.629, 6.757, 7.197], [12.165, 4.191, 12.763], [10.397, 7.845, 0.882], [12.588, 4.592, 2.105], [7.739, 8.178, 12.925], [9.465, 12.699, 0.502], [6.113, 3.85, 9.237], [5.252, 14.221, 7.766], [2.631, 12.69, 13.011], [0.684, 11.487, 1.472], [6.528, 13.41, 13.612], [11.671, 15.084, 3.324], [14.553, 1.673, 6.504], [14.269, 9.202, 11.066], [1.71, 8.66, 7.688], [6.191, 7.035, 2.915], [7.495, 10.796, 7.345], [6.203, 0.258, 3.865], [3.119, 7.73, 13.091], [7.836, 4.339, 12.69], [12.241, 5.504, 8.461], [0.094, 0.254, 12.279], [10.162, 0.37, 13.437], [2.969, 3.486, 4.825]], "Te": [[7.425, 9.552, 1.926], [0.433, 14.188, 0.651], [5.855, 2.617, 2.269], [7.652, 6.152, 14.86], [5.724, 4.344, 5.016], [15.11, 1.873, 3.714], [13.858, 12.69, 11.993], [2.317, 14.314, 10.557], [12.26, 13.546, 9.93], [0.013, 5.374, 2.758], [8.318, 9.149, 5.08], [5.489, 5.887, 7.403], [0.733, 7.545, 14.549], [3.671, 2.339, 9.114], [3.566, 6.914, 1.898], [14.493, 10.041, 7.249], [2.05, 3.89, 7.517], [1.731, 9.939, 10.904], [5.063, 8.539, 5.048], [5.255, 9.569, 8.683], [2.307, 5.938, 11.042], [6.043, 12.655, 5.484], [4.867, 13.951, 1.803], [10.384, 12.106, 6.956], [12.355, 4.148, 5.937], [3.176, 10.786, 0.307], [14.407, 9.711, 13.892], [11.092, 6.547, 3.551], [14.849, 8.096, 2.628], [10.42, 6.422, 11.41], [11.06, 11.079, 9.446], [10.139, 3.158, 14.423], [10.551, 8.784, 13.113], [2.315, 2.24, 12.649], [0.778, 3.527, 14.575], [9.628, 3.085, 5.876], [3.138, 2.375, 1.607], [8.529, 1.38, 11.083], [7.241, 1.01, 7.114], [9.506, 13.309, 3.825], [14.624, 6.274, 6.489], [0.754, 14.341, 6.716], [13.697, 2.018, 14.41], [6.458, 10.055, 14.601], [7.968, 8.533, 9.314], [13.49, 12.441, 3.892], [3.789, 0.762, 5.409], [9.134, 12.598, 12.801], [11.253, 8.013, 7.571], [8.159, 0.101, 0.205], [1.906, 11.806, 4.015], [7.174, 13.137, 9.631], [9.478, 4.556, 8.942], [11.819, 2.19, 10.551], [3.018, 11.273, 7.495], [9.626, 2.048, 3.282], [4.949, 11.643, 11.797], [5.621, 5.796, 11.196], [3.624, 15.209, 14.109], [12.047, 0.299, 6.416], [12.578, 6.309, 15.098], [14.513, 1.867, 10.094], [14.758, 6.403, 11.013], [3.752, 5.494, 14.785], [2.435, 7.48, 5.209], [11.779, 10.324, 1.244], [5.966, 2.532, 13.797], [11.918, 14.06, 0.425]]}}, "structure_as_vasp_had_left_it": {"cubic_cell_side_angstrom": 15.201, "positions_angstrom": {"Sb": [[9.097, 14.982, 8.678], [2.211, 14.948, 2.782], [13.033, 8.216, 5.168], [4.574, 11.261, 3.079], [5.85, 0.334, 11.808], [0.733, 12.187, 9.449], [11.096, 10.797, 4.116], [13.476, 13.211, 6.691], [8.505, 6.69, 7.176], [12.133, 4.202, 12.794], [10.29, 7.812, 0.966], [12.436, 4.498, 2.109], [7.72, 8.122, 12.898], [9.537, 12.612, 0.535], [5.94, 3.744, 9.209], [5.158, 14.156, 7.723], [2.727, 12.465, 13.128], [0.73, 11.372, 1.614], [6.545, 13.291, 13.568], [11.712, 15.057, 3.307], [14.598, 1.856, 6.47], [14.132, 9.099, 11.118], [1.687, 8.682, 7.25], [6.111, 6.986, 2.998], [7.522, 10.749, 7.32], [6.336, 0.284, 3.827], [3.109, 7.726, 13.159], [7.829, 4.279, 12.661], [12.106, 5.418, 8.553], [0.233, 0.444, 12.294], [10.188, 0.231, 13.355], [2.894, 3.414, 4.519]], "Te": [[7.338, 9.572, 1.951], [0.537, 13.96, 0.518], [6.092, 2.644, 2.182], [7.643, 6.091, 14.845], [5.718, 4.275, 4.937], [0.023, 1.928, 3.669], [13.937, 12.617, 11.899], [2.341, 14.194, 10.698], [12.118, 13.603, 10.073], [15.084, 5.269, 2.896], [8.453, 9.183, 4.99], [5.375, 5.807, 7.344], [0.702, 7.509, 14.604], [3.47, 2.29, 9.056], [3.476, 6.566, 1.982], [14.48, 10.093, 7.019], [1.913, 3.839, 7.348], [1.614, 9.748, 10.651], [5.006, 8.494, 5.12], [5.189, 9.587, 8.61], [2.301, 5.977, 11.037], [6.139, 12.67, 5.462], [4.946, 13.848, 1.775], [10.408, 12.111, 6.956], [12.244, 4.21, 5.968], [3.215, 10.57, 0.472], [14.462, 9.736, 13.923], [10.892, 6.452, 3.541], [14.659, 8.037, 2.711], [10.386, 6.384, 11.426], [11.052, 11.098, 9.446], [10.106, 3.07, 14.394], [10.541, 8.743, 13.052], [2.235, 2.554, 12.575], [0.839, 3.639, 14.702], [9.505, 3.09, 5.88], [3.368, 2.4, 1.586], [8.548, 1.342, 11.044], [7.136, 1.07, 7.053], [9.521, 13.307, 3.795], [14.568, 6.232, 6.6], [0.833, 14.555, 6.811], [13.702, 2.14, 14.534], [6.417, 10.005, 14.543], [7.936, 8.496, 9.294], [13.498, 12.538, 3.899], [3.801, 0.713, 5.252], [9.205, 12.49, 12.787], [11.141, 7.951, 7.624], [8.204, 0.05, 0.194], [1.993, 12.171, 4.102], [7.13, 13.126, 9.567], [9.312, 4.494, 8.894], [11.839, 2.216, 10.539], [3.012, 11.367, 7.537], [9.582, 2.074, 3.27], [5.012, 11.506, 11.736], [5.599, 5.786, 11.137], [3.698, 14.997, 14.014], [12.028, 0.422, 6.313], [12.498, 6.308, 15.121], [14.55, 2.041, 10.098], [14.692, 6.318, 11.079], [3.837, 5.419, 14.673], [2.192, 8.374, 4.434], [11.751, 10.256, 1.334], [5.943, 2.443, 13.747], [12.001, 13.944, 0.359]]}}, "notes_on_the_results": {"why_null": "Values of hse06_gap_between_levels_at_gamma_ev that aren't known to be sound are left out. Values of youngs_modulus_gpa, bulk_modulus_gpa and shear_modulus_gpa that aren't known to be sound are left out."}, "run_times": ["melt and quench on a learned NEP in LAMMPS, and an anneal on PET-MAD-S 1.6, 6 runs (100 atoms): 1,318 to 1,480 s each on 4 vCPUs (AMD EPYC).", "r²SCAN+rVV10 relaxation in our DFT code, 5 runs (100 atoms): 83 to 278 s each on 8 vCPUs (AMD EPYC).", "r²SCAN optical spectrum and HSE06 levels in our DFT code, 5 runs (100 atoms): 127 to 212 s each on 16 vCPUs (AMD EPYC, Intel Xeon)."]}